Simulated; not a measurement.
{"formula": "BaIn2O4", "space_group": "P2_1/c", "property": "dielectric response", "method": {"name": "r²SCAN perturbation theory, at 0 K", "program": "dft", "known_error": "In our tests against measurements, in r²SCAN, electronic permittivities of main-group and closed-shell compounds were typically 4% too high (65 crystals), and static ones from 20 to 40 were 16% off (20, mostly measured at room temperature)."}, "notes": ["The indices and the reflectance, at normal incidence, hold well below the gap and above the vibrations, and the polarisability is by Clausius and Mossotti's relation. A single permittivity is a mean over directions, and the single index and the reflectance follow from the mean electronic permittivity. The principal indices are listed lowest first, and the birefringence is their spread.", "Tensors have x along a and y in the plane of a and b, and a Born tensor is that of the atom at its site's listed position, with a row for each direction of the field. An element's sites are numbered in the structure's order.", "The listed frequencies are harmonic, at Γ and transverse, with each degenerate set given once. Stability away from Γ wasn't calculated.", "The remaining notes are on the crystal's structure and ground state.", "The gap of an oxide of Zn, Cd, In or tetravalent Sn in r²SCAN is often half the real one."], "caution": "Some of these results are doubtful; see the notes after them.", "structure": {"cell": {"a": 10.424, "b": 5.847, "c": 14.478, "beta": 110.06}, "sites": [["Ba", "4e", 0.0799, 0.2438, 0.4384], ["Ba", "4e", 0.2461, 0.7436, 0.3092], ["In", "4e", 0.0821, 0.2433, 0.1864], ["In", "4e", 0.2729, 0.7496, 0.5701], ["In", "4e", 0.3784, 0.2457, 0.6929], ["In", "4e", 0.4445, 0.2462, 0.4462], ["O", "4e", 0.0089, 0.0175, 0.2677], ["O", "4e", 0.0914, 0.6948, 0.4463], ["O", "4e", 0.1881, 0.0419, 0.6149], ["O", "4e", 0.2155, 0.5069, 0.6543], ["O", "4e", 0.2833, 0.2025, 0.8168], ["O", "4e", 0.367, 0.5755, 0.9803], ["O", "4e", 0.419, 0.0523, 0.065], ["O", "4e", 0.4614, 0.5958, 0.1917]], "relaxed_in": "r²SCAN", "starting_structure": "a calculated one from the Materials Project"}, "values": {"static_permittivity": 21.7, "electronic_permittivity": 4.36, "ionic_permittivity": 17.4, "refractive_index": 2.09, "principal_refractive_indices": [2.075, 2.093, 2.093], "birefringence": 0.019, "reflectance_below_the_gap": 0.124, "electronic_polarisability_Å3_per_formula_unit": 13.1, "static_permittivity_tensor": [[30.5, 0, -5.4], [0, 15.8, 0], [-5.4, 0, 19.0]], "electronic_permittivity_tensor": [[4.31, 0, 0.01], [0, 4.38, 0], [0.01, 0, 4.38]], "born_charges_e": [{"site": "Ba1", "mean": 2.77, "tensor": [[2.43, -0.04, -0.07], [-0.03, 2.9, 0.09], [-0.08, 0.06, 2.99]]}, {"site": "Ba2", "mean": 2.69, "tensor": [[2.45, -0.03, -0.01], [-0.03, 2.84, 0.01], [0.02, 0, 2.78]]}, {"site": "In1", "mean": 3.4, "tensor": [[3.71, 0.03, 0.05], [-0.02, 3.2, -0.1], [0.1, 0.13, 3.3]]}, {"site": "In2", "mean": 3.31, "tensor": [[3.35, 0.08, 0.11], [0.05, 3.33, -0.01], [0.09, 0.19, 3.26]]}, {"site": "In3", "mean": 3.31, "tensor": [[3.23, 0.03, 0.02], [0.06, 3.43, 0.01], [-0.04, -0.11, 3.28]]}, {"site": "In4", "mean": 3.22, "tensor": [[3.03, 0.08, -0.07], [0.08, 3.35, 0.12], [-0.12, -0.06, 3.27]]}, {"site": "O1", "mean": -2.39, "tensor": [[-2.39, -0.25, 0.23], [-0.26, -2.52, 0.26], [0.18, 0.22, -2.25]]}, {"site": "O2", "mean": -2.42, "tensor": [[-2.36, -0.03, -0.44], [-0.02, -2.21, -0.05], [-0.43, -0.05, -2.69]]}, {"site": "O3", "mean": -2.36, "tensor": [[-2.35, 0.28, 0.01], [0.26, -2.44, -0.26], [0.01, -0.24, -2.28]]}, {"site": "O4", "mean": -2.35, "tensor": [[-2.3, -0.12, 0.21], [-0.2, -2.59, 0.18], [0.24, 0.21, -2.16]]}, {"site": "O5", "mean": -2.33, "tensor": [[-2.23, -0.12, -0.27], [-0.12, -2.08, 0.03], [-0.23, -0.03, -2.69]]}, {"site": "O6", "mean": -2.27, "tensor": [[-2.2, 0.31, 0.02], [0.23, -2.33, -0.21], [0.08, -0.26, -2.27]]}, {"site": "O7", "mean": -2.36, "tensor": [[-2.26, 0.02, 0.5], [0, -2.56, 0.07], [0.46, 0.02, -2.27]]}, {"site": "O8", "mean": -2.23, "tensor": [[-2.12, -0.35, -0.27], [-0.33, -2.32, 0.05], [-0.27, 0.11, -2.27]]}], "infrared_active_frequencies_cm-1": [42, 52, 60, 63, 68, 68, 77, 80, 81, 84, 89, 91, 101, 104, 110, 117, 117, 122, 126, 136, 140, 141, 145, 157, 162, 168, 171, 173, 186, 189, 191, 192, 199, 203, 211, 216, 219, 222, 238, 239, 243, 243, 249, 258, 260, 267, 269, 272, 275, 282, 289, 296, 304, 309, 322, 327, 338, 346, 350, 372, 374, 401, 411, 426, 433, 437, 465, 493, 504, 511, 524, 538, 540, 558, 560, 582, 602, 606, 641, 656, 709], "permittivity_that_each_adds": [0.02, 3.19, 0.51, 0.04, 0.14, 0.03, 0.66, 0.01, 0.0, 2.22, 0.07, 0.05, 0.45, 0.06, 0.11, 0.13, 0.0, 0.03, 0.27, 0.0, 0.17, 0.32, 0.3, 0.0, 0.36, 0.02, 0.05, 0.63, 0.16, 0.02, 0.33, 0.01, 0.02, 0.0, 0.5, 0.11, 0.05, 0.05, 0.21, 0.01, 0.51, 0.88, 0.04, 0.17, 0.07, 0.24, 0.38, 0.35, 0.09, 0.37, 0.07, 1.25, 0.14, 0.35, 0.02, 0.01, 0.08, 0.2, 0.0, 0.06, 0.08, 0.01, 0.01, 0.09, 0.04, 0.01, 0.0, 0.1, 0.05, 0.0, 0.04, 0.0, 0.13, 0.01, 0.01, 0.07, 0.08, 0.02, 0.03, 0.0, 0.01], "other_optical_frequencies_cm-1": [36, 53, 55, 63, 70, 72, 77, 80, 82, 87, 89, 96, 97, 102, 114, 117, 123, 124, 127, 127, 134, 136, 141, 144, 153, 160, 167, 175, 176, 179, 181, 188, 189, 196, 200, 202, 203, 208, 210, 218, 227, 235, 237, 239, 247, 251, 252, 262, 269, 269, 276, 283, 290, 300, 300, 313, 322, 329, 333, 338, 348, 353, 377, 411, 411, 415, 455, 459, 465, 473, 490, 492, 517, 527, 531, 539, 552, 579, 587, 592, 602, 645, 662, 711], "highest_polar_longitudinal_frequency_cm-1": 714}, "ground_state": {"method": "r²SCAN", "program": "dft", "energy_above_hull_meV_per_atom": 20, "magnetic_order": "none"}, "notes_on_the_results": {"notes": ["The k-mesh may be coarse for the vibrations. It wasn't refined further, since a small error in their forces would change the static permittivity by under 4%.", "Of the 17.4 that the ions add to the mean permittivity, 3.19 comes from the vibration at 52 cm⁻¹ (kinetic energy 48% In, 32% Ba and 21% O) and 2.22 from that at 84 cm⁻¹ (68% Ba, 19% In and 13% O). The polar vibrations' mean frequency, weighted by what each adds and taken over inverse squares, is 92 cm⁻¹.", "The lowest optical vibration's kinetic energy is 57% In, 22% O and 22% Ba, and the highest one's 97% O.", "The structure's symmetry forbids piezoelectricity.", "The remaining notes are on the crystal's structure and ground state.", "The crystal lies 20 meV per atom above another structure of this formula, one from OQMD in space group P2_1/m."]}, "run_times": {"this_property": ["r²SCAN DFPT Γ-point phonons, permittivity and Born charges with their ground state (56 atoms, 18 k-points, further k-points of its own for the field's response): 10 min on 16 vCPUs (AMD EPYC)."]}}